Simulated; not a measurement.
{"material": "amorphous SiO₂/largely crystalline HfO₂ with an oxide layer of 75% Ba and 25% Sr", "family": "dipole layers between amorphous silica and largely crystalline hafnia", "design": {"dopant": "Sr", "codopant": "Ba", "share": 75}, "added_cations_1e14_per_cm2": {"Ba": 5.44, "Sr": 1.81}, "method": "Learned potentials made this structure. NEP89 quenched the two films, and PET-MAD relaxed them, and then, with every mass set to 25 u, melted the middle of the stack at 5000 K, held it at 3200 K for 4.5 ps, cooled it to 1400 K in 9 ps and then to 100 K, and relaxed it. r²SCAN at 500 eV (PAW, Γ point, dipole correction) then relaxed it for up to 12 steps, towards 0.12 eV/Å. Atoms tagged 0 stayed where the potentials put them, and those tagged 2 moved as one body. The undoped stacks' and crystalline oxides' values were calculated beforehand in the DFT code, with the same PAW files. A threshold shift is the vacuum step of a blank, which is the same stack with a layer of HfO₂, less this stack's.", "check_against_measurements": "This method missed its check: for six elements, differences between mean shifts were 0.32 V off, where 0.25 was allowed and predicting no change gives 0.44. That supports a large change's direction, and not its size. The other quantities are unchecked. No measured shift was compared for Ba. Measured with Sr alone, in other stacks: the most negative of five caps of unknown dose (Kirsch et al., Applied Physics Letters, 2008), whose shifts were 0.25 to 0.6 V in size (Sivasubramani et al., VLSI Symposium 2007).", "limits": "There is no silicon channel, gate metal or fixed charge, and the layer was put at the interface by hand. The potentials have no explicit long-range electrostatics. PET-MAD's energies favour large dipoles more than r²SCAN's do, so it probably exaggerates differences between layers. The slab's free faces can set its gap. The melt's height is fixed by an assumed volume for each oxide, which the added thickness mostly repeats.", "note": "This is one small glass. Its step scatters from glass to glass by 0.6 to 1.2 V, depending on the layer, so only the mean of many is a prediction. A state's shares are as the DFT code divides it among the atoms, and another division would give other shares.", "zero_of_the_shifts": "The blank only adds HfO₂ to HfO₂, which should shift nothing, yet its vacuum step lies 0.26 ± 0.05 V from that of the stack with no layer, for an unknown cause. So the zero of these shifts is unsure by about that much, and those from the blank were mostly more negative than the measured ones.", "threshold_shift_of_all_cells_V": {"mean": -1.369, "standard_error": 0.078, "cells": 128, "mean_from_the_stack_with_no_layer": -1.104}, "r2SCAN": {"vacuum_step_hafnia_less_silica_eV": -0.208, "slab_gap_eV": 4.065, "highest_filled_state_shares": {"Si": 0.0, "O": 0.93, "Hf": 0.04, "Ba": 0.03, "Sr": 0.0}, "lowest_empty_state_shares": {"Si": 0.15, "O": 0.68, "Hf": 0.02, "Ba": 0.12, "Sr": 0.04}, "threshold_shift_V": -1.645, "largest_force_left_eV_per_angstrom": 0.192, "dopants": {"Ba": {"effective_coordination_number": 4.87, "oxygen_bond_angstrom": 2.654, "share_of_its_oxygens_on_Si": 0.5, "share_of_its_oxygens_on_Hf": 0.54}, "Sr": {"effective_coordination_number": 4.79, "oxygen_bond_angstrom": 2.47, "share_of_its_oxygens_on_Si": 0.78, "share_of_its_oxygens_on_Hf": 0.22}}, "Si_O_Si_bridges": 45, "oxygens_on_one_Si": 7, "O_O_bonds": 0}, "structure_from_the_learned_potentials": {"cell_angstrom": [10.5, 10.5, 29.0], "elements": "Si Si Si O O O O O Si O O O O O O O O O Si O Si O O O Si O O O O O Si O Si O O Si Si O Si Si Si O O O Si O O O Si O O Si O Si Si O O O O O O O O Si O O O Si Si O Si Si Hf O O Hf Hf O Hf O O O O O O Hf O Hf O Hf Hf O O Hf Hf O O O O Hf O O Hf O O O O Hf Hf Hf O Hf O O O O O Hf O O O O O Hf O Hf Hf O Hf O O O Hf O Hf O O O O O Hf O O O Ba Ba O O Ba O O Ba Ba Sr Sr O O Ba O O", "tags": "1010001100100101101101001010101101011000111101100110110100011001010110001221222122211212222212121222111211211122111121211121212211112222212111211111111111111111", "positions_angstrom": [[5.224, 9.507, 10.364], [5.356, 6.507, 5.651], [5.505, 1.656, 8.954], [4.18, 5.397, 5.49], [1.628, 4.806, 5.419], [1.114, 8.47, 7.585], [5.082, 2.631, 10.144], [10.488, 0.261, 12.969], [8.049, 5.33, 5.863], [6.78, 2.412, 8.316], [7.938, 0.36, 12.415], [6.089, 2.103, 5.799], [2.906, 4.525, 7.714], [2.19, 1.717, 12.711], [0.042, 10.028, 5.787], [0.03, 5.983, 11.318], [5.791, 4.519, 11.887], [6.75, 5.894, 5.058], [3.128, 5.53, 8.936], [6.337, 9.646, 14.388], [1.043, 8.726, 5.993], [5.562, 8.128, 9.541], [2.514, 9.02, 5.434], [9.442, 9.755, 8.119], [0.194, 1.767, 9.404], [4.476, 9.098, 7.337], [3.625, 9.696, 10.254], [7.927, 3.803, 6.372], [2.133, 9.533, 12.346], [8.487, 1.21, 6.568], [9.884, 4.41, 10.833], [1.687, 1.831, 10.098], [0.017, 8.71, 8.743], [8.873, 5.198, 9.562], [3.513, 2.834, 5.778], [1.932, 2.725, 11.466], [9.4, 10.367, 11.772], [0.571, 7.324, 5.333], [4.574, 1.642, 6.151], [4.758, 7.742, 8.171], [1.608, 0.309, 13.232], [9.709, 0.831, 10.443], [5.964, 0.286, 9.703], [5.605, 1.274, 13.016], [0.358, 5.767, 5.772], [10.013, 3.201, 9.596], [0.955, 9.343, 9.924], [5.62, 6.753, 7.234], [9.351, 6.058, 8.298], [1.971, 5.265, 10.009], [8.692, 4.273, 11.913], [4.083, 9.208, 5.757], [4.514, 5.17, 9.708], [1.664, 6.037, 11.458], [9.804, 0.37, 6.991], [9.67, 7.433, 9.088], [4.896, 7.964, 5.032], [0.142, 5.61, 7.392], [4.504, 1.344, 7.755], [9.262, 8.805, 11.6], [3.265, 3.63, 11.541], [0.369, 1.413, 7.695], [4.37, 0.25, 5.333], [4.667, 4.048, 10.889], [9.456, 5.36, 5.036], [2.106, 5.952, 13.004], [3.315, 7.041, 8.338], [2.257, 9.02, 10.816], [6.428, 10.427, 12.968], [8.207, 6.273, 7.184], [3.06, 4.377, 6.091], [7.349, 2.369, 6.78], [6.214, 7.505, 18.331], [9.819, 5.176, 23.912], [6.322, 7.983, 23.967], [8.081, 10.075, 19.606], [1.072, 9.134, 23.536], [9.821, 10.426, 23.913], [8.069, 3.884, 23.541], [2.888, 2.711, 16.708], [1.071, 7.665, 22.146], [1.069, 5.14, 21.954], [2.819, 5.177, 23.907], [9.852, 3.33, 16.755], [2.514, 3.894, 19.656], [2.821, 1.301, 22.437], [1.003, 1.418, 18.47], [8.072, 9.134, 23.54], [6.317, 2.734, 23.968], [6.32, 1.298, 22.443], [1.07, 3.885, 23.535], [8.068, 2.413, 22.154], [7.695, 3.531, 18.818], [2.821, 6.551, 22.437], [8.22, 5.249, 19.775], [4.579, 10.39, 21.955], [6.459, 8.891, 20.017], [2.821, 7.987, 23.963], [4.576, 5.141, 21.956], [4.571, 3.884, 23.538], [2.497, 7.709, 16.14], [2.809, 6.435, 20.298], [0.886, 10.391, 19.886], [8.071, 7.664, 22.151], [5.963, 7.268, 16.287], [1.348, 5.992, 18.006], [8.07, 5.137, 21.957], [2.813, 7.45, 18.049], [7.497, 8.456, 15.575], [3.03, 2.245, 18.589], [4.573, 7.665, 22.149], [9.818, 1.298, 22.44], [7.886, 6.941, 14.279], [10.017, 3.996, 19.687], [9.826, 9.237, 19.432], [6.26, 6.042, 20.218], [8.07, 10.388, 21.958], [6.342, 2.113, 18.233], [6.32, 5.175, 23.914], [9.705, 1.137, 20.337], [4.45, 6.089, 18.169], [1.874, 9.064, 18.779], [1.069, 10.39, 21.953], [9.61, 2.464, 18.482], [9.824, 7.986, 23.964], [4.766, 10.152, 19.819], [4.574, 9.134, 23.538], [1.068, 2.413, 22.146], [1.014, 5.338, 19.826], [4.448, 8.635, 18.548], [6.327, 0.983, 20.191], [9.822, 6.416, 20.356], [6.322, 6.548, 22.441], [4.571, 2.415, 22.148], [9.82, 6.549, 22.439], [6.321, 10.424, 23.916], [2.822, 10.427, 23.906], [6.176, 2.609, 16.379], [2.818, 2.737, 23.961], [9.362, 8.961, 15.39], [4.369, 5.05, 19.831], [2.921, 0.822, 20.264], [9.821, 2.736, 23.965], [8.158, 1.036, 18.153], [7.533, 4.761, 15.989], [7.516, 6.572, 11.506], [4.596, 0.863, 18.14], [2.416, 7.447, 10.99], [1.402, 4.48, 15.874], [5.805, 9.294, 11.869], [7.422, 9.014, 17.646], [0.664, 9.947, 16.577], [4.051, 7.599, 14.307], [4.407, 1.412, 15.258], [7.259, 2.568, 11.547], [2.199, 0.075, 14.682], [4.879, 3.284, 19.079], [10.33, 7.603, 13.589], [0.661, 3.646, 11.75], [7.86, 6.239, 18.131]]}, "structure_after_r2SCAN": {"cell_angstrom": [10.5, 10.5, 29.0], "elements": "Si Si Si O O O O O Si O O O O O O O O O Si O Si O O O Si O O O O O Si O Si O O Si Si O Si Si Si O O O Si O O O Si O O Si O Si Si O O O O O O O O Si O O O Si Si O Si Si Hf O O Hf Hf O Hf O O O O O O Hf O Hf O Hf Hf O O Hf Hf O O O O Hf O O Hf O O O O Hf Hf Hf O Hf O O O O O Hf O O O O O Hf O Hf Hf O Hf O O O Hf O Hf O O O O O Hf O O O Ba Ba O O Ba O O Ba Ba Sr Sr O O Ba O O", "tags": "1010001100100101101101001010101101011000111101100110110100011001010110001221222122211212222212121222111211211122111121211121212211112222212111211111111111111111", "positions_angstrom": [[5.259, 9.489, 10.278], [5.356, 6.507, 5.651], [5.502, 1.655, 8.946], [4.18, 5.397, 5.49], [1.628, 4.806, 5.419], [1.114, 8.47, 7.585], [5.04, 2.636, 10.107], [10.481, 0.184, 12.908], [8.049, 5.33, 5.863], [6.78, 2.412, 8.316], [7.902, 0.339, 12.387], [6.089, 2.103, 5.799], [2.906, 4.525, 7.714], [2.094, 1.771, 12.753], [0.042, 10.028, 5.787], [-0.047, 5.996, 11.275], [5.776, 4.45, 11.91], [6.75, 5.894, 5.058], [3.116, 5.531, 8.942], [6.191, 9.632, 14.276], [1.043, 8.726, 5.993], [5.636, 8.102, 9.494], [2.514, 9.02, 5.434], [9.442, 9.755, 8.119], [0.167, 1.764, 9.403], [4.476, 9.098, 7.337], [3.666, 9.62, 10.028], [7.927, 3.803, 6.372], [2.268, 9.686, 12.112], [8.487, 1.21, 6.568], [9.835, 4.422, 10.817], [1.656, 1.831, 10.116], [0.017, 8.71, 8.743], [8.831, 5.188, 9.534], [3.513, 2.834, 5.778], [1.886, 2.752, 11.462], [9.343, 10.325, 11.727], [0.571, 7.324, 5.333], [4.574, 1.642, 6.151], [4.758, 7.742, 8.171], [1.602, 0.268, 13.084], [9.669, 0.83, 10.427], [6.001, 0.289, 9.667], [5.541, 1.274, 12.829], [0.358, 5.767, 5.772], [9.991, 3.201, 9.588], [0.95, 9.406, 9.87], [5.62, 6.753, 7.234], [9.351, 6.058, 8.298], [1.929, 5.279, 9.987], [8.654, 4.253, 11.897], [4.083, 9.208, 5.757], [4.483, 5.18, 9.749], [1.576, 6.076, 11.415], [9.804, 0.37, 6.991], [9.688, 7.425, 9.08], [4.896, 7.964, 5.032], [0.142, 5.61, 7.392], [4.504, 1.344, 7.755], [9.231, 8.769, 11.547], [3.242, 3.609, 11.548], [0.369, 1.413, 7.695], [4.37, 0.25, 5.333], [4.648, 4.031, 10.902], [9.456, 5.36, 5.036], [2.023, 5.942, 12.938], [3.315, 7.041, 8.338], [2.294, 9.033, 10.656], [6.36, 10.424, 12.894], [8.207, 6.273, 7.184], [3.06, 4.377, 6.091], [7.349, 2.369, 6.78], [5.4, 7.493, 17.98], [9.001, 5.163, 23.488], [5.504, 7.97, 23.544], [7.292, 10.039, 19.253], [0.254, 9.121, 23.113], [9.003, 10.413, 23.49], [7.251, 3.87, 23.118], [2.096, 2.6, 16.296], [0.253, 7.651, 21.722], [0.251, 5.126, 21.53], [2.001, 5.163, 23.484], [9.202, 3.168, 16.332], [1.71, 3.946, 19.154], [2.003, 1.287, 22.014], [0.231, 1.49, 18.155], [7.254, 9.12, 23.117], [5.499, 2.72, 23.545], [5.502, 1.284, 22.019], [0.252, 3.871, 23.112], [7.25, 2.399, 21.731], [6.948, 3.541, 18.411], [2.003, 6.537, 22.014], [7.434, 5.258, 19.371], [3.761, 10.376, 21.532], [5.605, 8.883, 19.646], [2.003, 7.973, 23.54], [3.758, 5.127, 21.532], [3.753, 3.87, 23.115], [1.736, 7.628, 15.634], [1.982, 6.475, 19.872], [0.064, 10.368, 19.467], [7.253, 7.65, 21.728], [5.376, 7.335, 15.914], [0.499, 6.057, 17.567], [7.252, 5.124, 21.534], [1.937, 7.536, 17.555], [7.181, 8.372, 15.502], [2.276, 2.246, 18.214], [3.755, 7.651, 21.726], [9.0, 1.284, 22.017], [7.75, 6.845, 14.254], [9.234, 4.03, 19.242], [9.022, 9.172, 19.306], [5.441, 6.06, 19.764], [7.252, 10.374, 21.535], [5.584, 2.131, 17.899], [5.502, 5.161, 23.491], [8.906, 1.145, 19.907], [3.61, 6.134, 17.719], [0.974, 9.201, 18.117], [0.251, 10.376, 21.53], [8.822, 2.446, 18.121], [9.006, 7.972, 23.54], [3.972, 10.156, 19.408], [3.756, 9.121, 23.115], [0.25, 2.4, 21.723], [0.209, 5.38, 19.398], [3.62, 8.659, 18.105], [5.536, 0.98, 19.807], [9.014, 6.418, 19.938], [5.504, 6.534, 22.018], [3.753, 2.401, 21.725], [9.002, 6.536, 22.016], [5.503, 10.411, 23.493], [2.004, 10.413, 23.483], [5.505, 2.713, 16.064], [2.001, 2.723, 23.538], [8.98, 9.068, 15.307], [3.54, 5.097, 19.385], [2.131, 0.799, 19.835], [9.003, 2.722, 23.542], [7.362, 1.022, 17.777], [7.001, 4.694, 15.636], [7.471, 6.577, 11.566], [3.857, 0.887, 17.748], [2.354, 7.474, 10.947], [0.761, 4.493, 15.5], [5.773, 9.274, 11.79], [6.796, 8.95, 17.448], [0.159, 10.64, 15.996], [3.668, 7.856, 14.126], [3.925, 1.669, 14.784], [7.273, 2.526, 11.436], [2.198, -0.114, 14.495], [4.092, 3.307, 18.71], [10.208, 7.612, 13.771], [0.622, 3.673, 11.736], [7.098, 6.246, 17.725]]}, "run_times": ["melt and quench of 2 cells with the learned potential PET-MAD, 64 runs (160 atoms): 3,698 to 8,943 s each on 4 vCPUs (AMD EPYC, Intel Xeon).", "r²SCAN relaxation, 128 runs (160 atoms): 133 to 767 s each on 16 vCPUs (AMD EPYC, Intel Xeon).", "HSE06 single point, 4 runs (160 atoms): 456 to 1,087 s each on 16 vCPUs (AMD EPYC, Intel Xeon)."]}